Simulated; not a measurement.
{"material": "HfO2 with Ca on 3.12% of the cation sites and compensating vacancies on 1.56% of the O sites, as a (001) film at -3% biaxial strain", "series": ["Fluorite oxides with 1 Ca on cation sites and 1 anion vacancy, in a cell of 32 formula units, as a (001) film at -3% strain: the host changes", "HfO2 with 1 X on cation sites and 1 anion vacancy, in a cell of 32 formula units, as a (001) film at -3% strain: the element X changes", "HfO2 with 1 Ca on cation sites and 1 anion vacancy, in a cell of 32 formula units, as a (001) film: the strain changes"], "method": "Plane-wave PAW DFT in our DFT code, with static nuclei, in a neutral periodic cell of 32 formula units, Hf31CaO63. Structures were searched with the learned potential PET-MAD, which also proposed the steps, and relaxed on r²SCAN+rVV10's forces at the k-point (¼, ¼, ¼). Values in r²SCAN, PBEsol and LDA are each relaxed again in that functional, on its own lattice, and HSE06's are single points on the r²SCAN+rVV10 structures. Energies, gaps and charges are taken on four k-points that include Γ, after a search for lower electronic states, which also tries spin in the main method, and in the others if the gap is narrow. A gap is between the last filled and the first empty level there, a defect's included. The smooth cutoff is centred at 570 eV, or 510 eV in HSE06. The film is a bulk cell with no surfaces, whose plane is held at this strain from the same composition's stress-free polar phase (positive is tensile). It can stretch and shear out of that plane. The polar phase's long axis is a, its polar and spacer layers alternate along b, and its polar axis is c. Space groups are those of the pure oxides. The starting state was tested for a plateau by relaxing its atoms further, towards 0.001 eV/Å, and then its cell if they moved, and any fall of over 0.5 meV per formula unit was kept. The reversed states and any minimum on a route weren't tested so. The cations are in one fixed quasi-random arrangement. Coordinations are Hoppe's effective ones, with their weighted bond lengths. The dopants' and vacancies' sites aren't searched again in the reversed state, so it can differ in energy. Uniform reversal is a climbing elastic band on which the rows of anions along c are held in step, as is the ions' net shift along a and b. The atoms are otherwise free. A barrier is its top over the starting state. That top wasn't tested for a second unstable direction, so a lower way may lie beside it. The polarisation is half the charge that a reversal moves along c, by Berry phases. Those phases, and the images' and the reversed state's energies, are at (¼, ¼, ¼). The steepest slope is the field along c at which the band's own path would run downhill throughout. Nothing is relaxed in a field, so it only estimates the intrinsic coercive field. Real films switch by nuclei and moving walls, at lower fields. The free path holds no atoms, and its barrier depends on the cell's size. It was searched with PET-MAD, on which its way between the saddles rests. The other methods have only the saddle that is highest in the main one.", "known_errors": ["The checks against measurements give mean differences, for r²SCAN+rVV10 unless another method is named. Our marks were set beforehand. A value's is in brackets, and changes between compositions or stresses have to be within 50% of their size, with 80% going the right way.", "The polarisation by the tetragonal route, against spontaneous ones inferred from Y-doped HfO2 films: 12% off on 3 values (mark 20%). This met our marks.", "That polarisation, against √3 times the remanent one of (111) HfO2 films with Ce, Y or Zr: 2.1 times as large on 5 values (mark 20%); the changes are 46% off; 2 of 2 go the right way. This missed our marks. A remanent value counts only the part of a film that is polar and switches.", "The steepest slope of a uniform reversal's energy against its polarisation, on the route where it's least, against the coercive fields along c of (111) HfO2 films with Ce, Y or Zr: 7.7 times as large on 5 values (mark 50%). This missed our marks. Films switch by nuclei and moving walls.", "Barriers have no measured values. Other dopants weren't checked, nor the effects of vacancies or strain.", "VASP's r²SCAN+rVV10 differs by 4% on 22 barriers (of 74 meV per formula unit on average).", "In undoped crystals, on 24 barriers (of 106 meV per formula unit on average), the differences from the RPA are 5% for r²SCAN+rVV10, 7% for r²SCAN, 5% for PBEsol, 9% for LDA and 12% for HSE06.", "The free path is searched twice, the second time harder, and the lower sound one is kept. ", "Our DFT code warns that the Berry phases' mesh is coarse, but 2×2×4 k-points changed 15 polarisations by 0.3% at most.", "Another quasi-random arrangement of the dopants changed 48 uniform barriers by 11% on average, and 37 meV per formula unit at most."], "doubts": ["Some of these results are doubtful; see the notes after them."], "starting_state": {"r²SCAN+rVV10": {"a_b_c_A": [5.078, 4.871, 5.169], "angles_deg": [89.9, 90.1, 90.0], "volume_per_cation_site_A3": 31.96, "by_element": {"Ca": {"coordination": 5.8, "bond_A": 2.261, "bader_charge_e": 1.56}, "Hf": {"coordination": 6.7, "bond_A": 2.104, "bader_charge_e": 2.72}, "O": {"coordination": 3.4, "bond_A": 2.104, "bader_charge_e": -1.36}}, "mean_anion_shifts_from_fluorite_A": {"tetragonal_along_a": 0.328, "polar_along_c": 0.296, "antipolar_along_c": 0.299}, "mean_stress_in_the_plane_GPa": -15.6}, "gap_eV": {"r²SCAN+rVV10": 4.06, "HSE06": 5.22}}, "uniform_reversal": {"by the tetragonal structure": {"motion": "The threefold oxygens go back through their fluorite sites, and the same layers end polar.", "barrier_meV_per_formula_unit": {"r²SCAN+rVV10": 74.5, "r²SCAN": 75.2, "PBEsol": 67.0, "LDA": 62.2, "HSE06": 65.8}, "polarisation_uC_per_cm2": {"r²SCAN+rVV10": 58.1, "r²SCAN": 56.8, "PBEsol": 58.2, "LDA": 59.5}, "steepest_slope_as_a_field_there_and_back_MV_per_cm": {"r²SCAN+rVV10": [16.3, 13.6], "r²SCAN": [16.3, 13.5], "PBEsol": [15.4, 12.9], "LDA": [14.2, 11.9]}, "reversed_state's_energy_meV_per_formula_unit": {"r²SCAN+rVV10": 24.8, "r²SCAN": 23.7, "PBEsol": 22.3, "LDA": 23.0}, "r²SCAN+rVV10": {"band": "It began as a straight one by the undistorted tetragonal structure, since a band by way of the relaxed tetragonal minimum was higher.", "anions'_mean_travel_against_the_cations_A": 0.573, "effective_charge_of_an_anion_over_that_travel_e": -2.06, "images": {"charge_switched_uC_per_cm2": [0.0, 6.6, 13.6, 22.6, 35.3, 44.1, 56.3, 72.9, 85.8, 94.8, 102.6, 109.5, 116.2], "energy_meV_per_formula_unit": [0.0, 8.4, 29.5, 55.8, 69.6, 65.4, 57.6, 66.3, 74.3, 68.2, 51.3, 33.0, 24.8], "largest_force_left_eV_per_A": 0.04}}, "top": {"r²SCAN+rVV10": {"a_b_c_A": [5.078, 4.871, 5.152], "angles_deg": [90.5, 89.8, 90.0], "volume_per_cation_site_A3": 31.85, "by_element": {"Ca": {"coordination": 6.6, "bond_A": 2.264, "bader_charge_e": 1.57}, "Hf": {"coordination": 6.7, "bond_A": 2.109, "bader_charge_e": 2.73}, "O": {"coordination": 3.4, "bond_A": 2.112, "bader_charge_e": -1.37}}, "mean_anion_shifts_from_fluorite_A": {"tetragonal_along_a": 0.248, "polar_along_c": -0.116, "antipolar_along_c": -0.09}, "mean_stress_in_the_plane_GPa": -16.5}, "gap_eV": {"r²SCAN+rVV10": 4.39, "HSE06": 5.56}}}, "with the layers changing roles": {"motion": "The spacer layers turn polar as the polar ones turn into spacers. Halfway is the Pbcn structure, or the tetragonal one where the antipolar shift vanishes.", "barrier_meV_per_formula_unit": {"r²SCAN+rVV10": 84.6, "r²SCAN": 84.0, "PBEsol": 77.2, "LDA": 74.3, "HSE06": 76.1}, "polarisation_uC_per_cm2": {"r²SCAN+rVV10": 58.9, "r²SCAN": 57.3, "PBEsol": 58.6, "LDA": 59.9}, "steepest_slope_as_a_field_there_and_back_MV_per_cm": {"r²SCAN+rVV10": [15.9, 15.4], "r²SCAN": [16.0, 15.4], "PBEsol": [14.7, 14.1], "LDA": [14.1, 14.1]}, "reversed_state's_energy_meV_per_formula_unit": {"r²SCAN+rVV10": 26.9, "r²SCAN": 26.3, "PBEsol": 26.4, "LDA": 28.0}, "antipolar_shift_near_halfway_A": {"r²SCAN+rVV10": 0.01, "r²SCAN": 0.01, "PBEsol": 0.01, "LDA": 0.01}, "r²SCAN+rVV10": {"anions'_mean_travel_against_the_cations_A": 0.58, "effective_charge_of_an_anion_over_that_travel_e": -2.06, "images": {"charge_switched_uC_per_cm2": [0.0, 3.9, 7.8, 11.7, 16.0, 20.6, 25.5, 30.6, 36.2, 42.3, 49.7, 57.8, 67.5, 74.7, 81.2, 87.0, 92.4, 97.0, 101.6, 105.7, 109.8, 113.8, 117.7], "energy_meV_per_formula_unit": [0.0, 3.1, 11.2, 22.9, 36.5, 49.8, 60.5, 67.2, 69.1, 66.4, 61.3, 56.7, 62.5, 72.5, 80.8, 84.4, 82.0, 74.3, 62.8, 50.0, 38.2, 30.0, 26.9], "largest_force_left_eV_per_A": 0.08}}, "top": {"r²SCAN+rVV10": {"a_b_c_A": [5.078, 4.871, 5.159], "angles_deg": [90.4, 89.8, 90.0], "volume_per_cation_site_A3": 31.9, "by_element": {"Ca": {"coordination": 6.6, "bond_A": 2.278, "bader_charge_e": 1.57}, "Hf": {"coordination": 6.6, "bond_A": 2.105, "bader_charge_e": 2.73}, "O": {"coordination": 3.3, "bond_A": 2.108, "bader_charge_e": -1.37}}, "mean_anion_shifts_from_fluorite_A": {"tetragonal_along_a": 0.255, "polar_along_c": -0.12, "antipolar_along_c": 0.104}, "mean_stress_in_the_plane_GPa": -16.7}, "gap_eV": {"r²SCAN+rVV10": 4.38, "HSE06": 5.54}}}, "across the cation planes": {"motion": "The threefold oxygens go on through a plane of cations, by the Pbcm structure. That moves charge the opposite way to the other two routes.", "barrier_meV_per_formula_unit": {"r²SCAN+rVV10": 128.7, "r²SCAN": 137.1, "PBEsol": 127.0, "LDA": 127.6, "HSE06": 143.7}, "polarisation_uC_per_cm2": {"r²SCAN+rVV10": 65.1, "r²SCAN": 65.8, "PBEsol": 65.2, "LDA": 66.1}, "steepest_slope_as_a_field_there_and_back_MV_per_cm": {"r²SCAN+rVV10": [21.3, 20.2], "r²SCAN": [21.7, 21.0], "PBEsol": [21.5, 20.5], "LDA": [23.3, 21.6]}, "reversed_state's_energy_meV_per_formula_unit": {"r²SCAN+rVV10": -0.1, "r²SCAN": -0.1, "PBEsol": -0.2, "LDA": -0.2}, "r²SCAN+rVV10": {"anions'_mean_travel_against_the_cations_A": 0.68, "effective_charge_of_an_anion_over_that_travel_e": -1.94, "images": {"charge_switched_uC_per_cm2": [0.0, 7.4, 17.9, 31.2, 48.0, 63.4, 87.3, 100.7, 112.6, 122.6, 130.2], "energy_meV_per_formula_unit": [0.0, 10.3, 49.0, 101.2, 128.9, 105.9, 110.1, 88.5, 44.1, 9.8, -0.1], "largest_force_left_eV_per_A": 0.07}}, "top": {"r²SCAN+rVV10": {"a_b_c_A": [5.078, 4.871, 5.164], "angles_deg": [90.1, 90.2, 90.0], "volume_per_cation_site_A3": 31.93, "by_element": {"Ca": {"coordination": 5.6, "bond_A": 2.268, "bader_charge_e": 1.57}, "Hf": {"coordination": 6.2, "bond_A": 2.097, "bader_charge_e": 2.71}, "O": {"coordination": 3.1, "bond_A": 2.091, "bader_charge_e": -1.36}}, "mean_anion_shifts_from_fluorite_A": {"tetragonal_along_a": 0.372, "polar_along_c": 0.549, "antipolar_along_c": 0.561}, "mean_stress_in_the_plane_GPa": -10.5}, "gap_eV": {"r²SCAN+rVV10": 3.67, "HSE06": 4.8}}}}, "easiest_uniform_route": {"r²SCAN+rVV10": "by the tetragonal structure", "r²SCAN": "by the tetragonal structure", "PBEsol": "by the tetragonal structure", "LDA": "by the tetragonal structure", "HSE06": "by the tetragonal structure"}, "lowest_free_path_found": {"search": "PET-MAD relaxed 14 paths, towards 3 reversed states. The one that was kept, by its r²SCAN+rVV10 top, began as the route across the cation planes, taken by single rows of oxygen. It has 6 high summits in PET-MAD, of which r²SCAN+rVV10 refined 1.", "barrier_meV_per_formula_unit": {"r²SCAN+rVV10": 25.9, "r²SCAN": 26.2, "PBEsol": 24.7, "LDA": 26.7, "HSE06": 27.3}, "PET-MAD": {"deepest_well_on_the_way_under_both_polar_states_meV_per_formula_unit": 46}, "r²SCAN+rVV10": {"barrier_eV_per_cell": 0.83, "barrier_over_the_lowest_uniform_one": 0.35, "rows_of_oxygen_at_the_top": {"under a fifth of the way": 7, "on their way": 1, "over four fifths of the way": 0}}, "top": {"r²SCAN+rVV10": {"a_b_c_A": [5.078, 4.871, 5.184], "angles_deg": [88.7, 89.9, 90.0], "volume_per_cation_site_A3": 32.05, "by_element": {"Ca": {"coordination": 5.8, "bond_A": 2.271, "bader_charge_e": 1.57}, "Hf": {"coordination": 6.6, "bond_A": 2.102, "bader_charge_e": 2.71}, "O": {"coordination": 3.3, "bond_A": 2.1, "bader_charge_e": -1.36}}, "mean_anion_shifts_from_fluorite_A": {"tetragonal_along_a": 0.329, "polar_along_c": 0.362, "antipolar_along_c": 0.371}, "mean_stress_in_the_plane_GPa": -14.4}, "gap_eV": {"r²SCAN+rVV10": 4.19, "HSE06": 5.37}}}, "changes": {"from": "HfO2 with Ca on 3.12% of the cation sites and compensating vacancies on 1.56% of the O sites, as a (001) film at 0% biaxial strain", "the barrier to uniform reversal by the tetragonal structure, in meV per formula unit": {"r²SCAN+rVV10": 5.5, "r²SCAN": 5.6, "PBEsol": 2.3, "LDA": -0.6, "HSE06": 1.5, "methods_agree_on_the_sign": "too close to tell"}, "the barrier to uniform reversal with the layers changing roles, in meV per formula unit": "Not compared, as the two cases' bands pass by different structures halfway.", "the barrier to uniform reversal across the cation planes, in meV per formula unit": {"r²SCAN+rVV10": -39.2, "r²SCAN": -43.1, "PBEsol": -42.5, "LDA": -39.6, "HSE06": -53.0, "methods_agree_on_the_sign": "yes"}, "the barrier on the lowest free path found, in meV per formula unit": {"r²SCAN+rVV10": -9.9, "r²SCAN": -9.2, "PBEsol": -7.4, "LDA": -8.2, "HSE06": -9.7, "methods_agree_on_the_sign": "yes", "note": "The other case's record lists a doubt on this."}, "the polarisation that reverses by the tetragonal structure, in μC/cm²": {"r²SCAN+rVV10": 8.6, "r²SCAN": 8.9, "PBEsol": 8.2, "LDA": 7.4, "methods_agree_on_the_sign": "yes"}, "the polarisation that reverses across the cation planes, in μC/cm²": {"r²SCAN+rVV10": -1.4, "r²SCAN": -1.8, "PBEsol": -1.1, "LDA": 0.0, "methods_agree_on_the_sign": "too close to tell"}}, "r²SCAN+rVV10_structure_at_the_top_by_the_tetragonal_structure": {"cell_A": [[10.156, 0.0, 0.0], [0.0, 9.741, 0.0], [0.041, -0.097, 10.303]], "fractional_positions": {"Ca": "0.9969 0.0027 0.0255", "Hf": "0.9989 0.0020 0.5258; 0.0053 0.2407 0.2751; 0.0101 0.2451 0.7765; 0.9909 0.5071 0.0285; 0.9958 0.4951 0.5188; 0.0062 0.7492 0.2792; 0.0212 0.7338 0.7638; 0.2493 0.9996 0.2726; 0.2589 0.0094 0.7813; 0.2368 0.2466 0.0277; 0.2437 0.2501 0.5260; 0.2540 0.5059 0.2792; 0.2666 0.5086 0.7830; 0.2360 0.7486 0.0311; 0.2493 0.7539 0.5263; 0.4898 0.0090 0.0293; 0.4901 0.0069 0.5255; 0.5027 0.2453 0.2778; 0.5113 0.2522 0.7781; 0.4889 0.5083 0.0330; 0.4938 0.5046 0.5261; 0.5067 0.7473 0.2808; 0.5184 0.7495 0.7791; 0.7568 0.0045 0.2731; 0.7478 0.0134 0.7622; 0.7412 0.2393 0.0264; 0.7450 0.2531 0.5200; 0.7556 0.5033 0.2774; 0.7635 0.5083 0.7768; 0.7380 0.7428 0.0349; 0.7498 0.7530 0.5255", "O": "0.1415 0.1233 0.1566; 0.1057 0.1206 0.4009; 0.1458 0.1130 0.6458; 0.1171 0.1237 0.8926; 0.0809 0.3600 0.1273; 0.1501 0.3687 0.3835; 0.0886 0.3566 0.6267; 0.1667 0.3643 0.8772; 0.1372 0.6121 0.1481; 0.1082 0.6218 0.3999; 0.1503 0.6158 0.6507; 0.1152 0.6147 0.8999; 0.1054 0.8624 0.1516; 0.1511 0.8711 0.3931; 0.0986 0.8607 0.6307; 0.1447 0.8655 0.8822; 0.3867 0.1403 0.1480; 0.3549 0.1312 0.3971; 0.3934 0.1421 0.6481; 0.3621 0.1429 0.9001; 0.3340 0.3966 0.1276; 0.4013 0.3861 0.3833; 0.3390 0.3968 0.6291; 0.4192 0.4003 0.8777; 0.3855 0.6418 0.1520; 0.3583 0.6327 0.3991; 0.4023 0.6424 0.6493; 0.3642 0.6462 0.9019; 0.3424 0.8953 0.1247; 0.4006 0.8839 0.3854; 0.3453 0.8947 0.6321; 0.4162 0.8971 0.8748; 0.6352 0.1100 0.1485; 0.6058 0.1186 0.3974; 0.6405 0.1268 0.6437; 0.6071 0.1143 0.8970; 0.5830 0.3536 0.1245; 0.6504 0.3660 0.3804; 0.5918 0.3695 0.6318; 0.6720 0.3556 0.8730; 0.6348 0.6106 0.1530; 0.6088 0.6198 0.4004; 0.6516 0.6248 0.6494; 0.6139 0.6133 0.9012; 0.5864 0.8569 0.1280; 0.6535 0.8659 0.3843; 0.6011 0.8756 0.6366; 0.6844 0.8611 0.8796; 0.8774 0.1453 0.1554; 0.8575 0.1272 0.4005; 0.8924 0.1336 0.6440; 0.8590 0.1245 0.8895; 0.8295 0.4000 0.1176; 0.8984 0.3807 0.3805; 0.8403 0.3896 0.6290; 0.9177 0.4000 0.8735; 0.8883 0.6361 0.1538; 0.8569 0.6283 0.4018; 0.9010 0.6274 0.6450; 0.8692 0.6610 0.8967; 0.8400 0.8849 0.1303; 0.8995 0.8812 0.3891; 0.8569 0.8787 0.6515"}}, "notes_on_the_results": {"doubts": ["In PET-MAD the free path passes through a structure 46 meV per formula unit below both polar states. The barrier that is given counts from the start, and the climb out of that structure is larger."]}, "run_times": ["tighter r²SCAN+rVV10 relaxations of the phases in our DFT code, 7 runs (95 atoms): 70 to 130 s each on 8 vCPUs (Intel Xeon).", "one route's r²SCAN+rVV10 relaxations and elastic bands in our DFT code, with starts and steps from PET-MAD, 3 runs (95 atoms): 1,627 to 1,761 s each on 4 vCPUs (AMD EPYC).", "one route's r²SCAN+rVV10 relaxations and elastic bands in our DFT code, with starts and steps from PET-MAD (95 atoms): 295 s on 16 vCPUs (AMD EPYC).", "one route's r²SCAN+rVV10 relaxations and elastic bands in our DFT code, with starts and steps from PET-MAD (95 atoms): 1,187 s on 8 vCPUs (AMD EPYC).", "a search for paths with PET-MAD, and its r²SCAN+rVV10 saddles in our DFT code, 2 runs (95 atoms): 868 to 1,194 s each on 16 vCPUs (AMD EPYC).", "r²SCAN+rVV10 single points in our DFT code, with a search for lower electronic states and Bader charges (95 atoms): 786 s on 16 vCPUs (AMD EPYC).", "the phases, bands and saddle relaxed again in r²SCAN, in our DFT code, with steps from PET-MAD (95 atoms): 2,485 s on 8 vCPUs (Intel Xeon).", "tighter r²SCAN relaxations of the phases in our DFT code (95 atoms): 1,073 s on 8 vCPUs (Intel Xeon).", "r²SCAN single points in our DFT code, with a search for lower electronic states (95 atoms): 1,901 s on 8 vCPUs (Intel Xeon).", "the phases, bands and saddle relaxed again in PBEsol, in our DFT code, with steps from PET-MAD (95 atoms): 3,092 s on 8 vCPUs (Intel Xeon).", "tighter PBEsol relaxations of the phases in our DFT code (95 atoms): 510 s on 8 vCPUs (Intel Xeon).", "PBEsol single points in our DFT code, with a search for lower electronic states (95 atoms): 211 s on 8 vCPUs (AMD EPYC).", "the phases, bands and saddle relaxed again in LDA, in our DFT code, with steps from PET-MAD (95 atoms): 2,443 s on 8 vCPUs (AMD EPYC).", "tighter LDA relaxations of the phases in our DFT code (95 atoms): 332 s on 8 vCPUs (Intel Xeon).", "LDA single points in our DFT code, with a search for lower electronic states (95 atoms): 176 s on 8 vCPUs (AMD EPYC).", "HSE06 single points in our DFT code, with a search for lower electronic states (95 atoms): 3,479 s on 16 vCPUs (AMD EPYC).", "r²SCAN+rVV10 single points in our DFT code, with a search for lower electronic states and Berry phases (95 atoms): 1,122 s on 16 vCPUs (AMD EPYC).", "r²SCAN single points in our DFT code, with a search for lower electronic states and Berry phases (95 atoms): 4,596 s on 8 vCPUs (Intel Xeon).", "PBEsol single points in our DFT code, with a search for lower electronic states and Berry phases (95 atoms): 656 s on 8 vCPUs (Intel Xeon).", "LDA single points in our DFT code, with a search for lower electronic states and Berry phases (95 atoms): 1,330 s on 8 vCPUs (Intel Xeon)."]}